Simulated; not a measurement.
{"material": "amorphous SiO₂/largely crystalline HfO₂ with an oxide layer of 50% Tb and 50% Tm", "family": "dipole layers between amorphous silica and largely crystalline hafnia", "design": {"dopant": "Tb", "codopant": "Tm", "share": 50}, "added_cations_1e14_per_cm2": {"Tb": 3.63, "Tm": 3.63}, "method": "Learned potentials made this structure. NEP89 quenched the two films, and PET-MAD relaxed them, and then, with every mass set to 25 u, melted the middle of the stack at 5000 K, held it at 3200 K for 4.5 ps, cooled it to 1400 K in 9 ps and then to 100 K, and relaxed it. r²SCAN in our DFT code at 500 eV (PAW, Γ point, dipole correction) then relaxed it for up to 12 steps, towards 0.12 eV/Å. Atoms tagged 0 stayed where the potentials put them, and those tagged 2 moved as one body. The undoped stacks' and crystalline oxides' values were calculated beforehand in our DFT code, with the same PAW files. A threshold shift is the vacuum step of a blank, which is the same stack with a layer of HfO₂, less this stack's. The learned potential is poor for open 4f shells, so it melted Y in place of Tb, and only the DFT relaxation tells the two apart. There Tb is trivalent, with its 4f electrons held in the core, so their levels are left out of the gap. The learned potential is poor for open 4f shells, so it melted Lu in place of Tm, and only the DFT relaxation tells the two apart. There Tm is trivalent, with its 4f electrons held in the core, so their levels are left out of the gap.", "check_against_measurements": "This method missed its check: for six elements, differences between mean shifts were 0.32 V off, where 0.25 was allowed and predicting no change gives 0.44. That supports a large change's direction, and not its size. The other quantities are unchecked. No measured shift was compared for Tb. No measured shift was compared for Tm.", "limits": "There is no silicon channel, gate metal or fixed charge, and the layer was put at the interface by hand. The potentials have no explicit long-range electrostatics. PET-MAD's energies favour large dipoles more than r²SCAN's do, so it probably exaggerates differences between layers. The slab's free faces can set its gap. The melt's height is fixed by an assumed volume for each oxide, which the added thickness mostly repeats.", "note": "This is one small glass. Its step scatters from glass to glass by 0.6 to 1.2 V, depending on the layer, so only the mean of many is a prediction. A state's shares are as our DFT code divides it among the atoms, and another division would give other shares.", "caution": "Some of these results are doubtful; see the notes after them.", "zero_of_the_shifts": "The blank only adds HfO₂ to HfO₂, which should shift nothing, yet its vacuum step lies 0.26 ± 0.05 V from that of the stack with no layer, for an unknown cause. So the zero of these shifts is unsure by about that much, and those from the blank were mostly more negative than the measured ones.", "threshold_shift_of_all_cells_V": {"mean": -0.295, "standard_error": 0.077, "cells": 128, "mean_from_the_stack_with_no_layer": -0.03}, "r2SCAN": {"vacuum_step_hafnia_less_silica_eV": -0.954, "slab_gap_eV": 4.384, "highest_filled_state_shares": {"Si": 0.02, "O": 0.95, "Hf": 0.01, "Tb": 0.01, "Tm": 0.01}, "lowest_empty_state_shares": {"Si": 0.0, "O": 0.41, "Hf": 0.54, "Tb": 0.03, "Tm": 0.01}, "threshold_shift_V": -0.887, "largest_force_left_eV_per_angstrom": 0.847, "dopants": {"Tb": {"effective_coordination_number": 5.01, "oxygen_bond_angstrom": 2.24, "share_of_its_oxygens_on_Si": 0.24, "share_of_its_oxygens_on_Hf": 0.65}, "Tm": {"effective_coordination_number": 5.31, "oxygen_bond_angstrom": 2.223, "share_of_its_oxygens_on_Si": 0.25, "share_of_its_oxygens_on_Hf": 0.65}}, "Si_O_Si_bridges": 44, "oxygens_on_one_Si": 8, "O_O_bonds": 0}, "structure_from_the_learned_potentials": {"cell_angstrom": [10.5, 10.5, 29.0], "elements": "Si O O O O Si Si O O O Si O Si O O Si Si O Si Si O O O O O O O Si O O Si O O O O O O O Si O Si Si O O Si O Si O O O O Si O O O O Si O O O Si O O Si O O Si O O Si Si Si O O O O Hf O O Hf Hf O O O O O Hf O O O O O Hf O O O Hf O O O O O O Hf O O Hf Hf Hf O O O O O Hf O O Hf Hf Hf O O Hf O O Hf O O O O Hf Hf O O Hf O Hf O Hf Hf O Hf Hf O O Tb Tm Tm O O O O O O Tm O Tm Tb O O Tb O Tb O", "tags": "11111010010010001101010101001101001111001001101010010010000111100101101111211121121112111212112221221111212212122111111222222121212211222212222211111111111111111111", "positions_angstrom": [[7.816, 6.05, 14.153], [6.722, 9.487, 12.351], [2.288, 8.656, 11.048], [6.55, 1.49, 13.304], [8.233, 5.075, 12.909], [1.683, 9.349, 5.818], [9.076, 7.161, 9.42], [3.358, 4.165, 8.414], [4.925, 0.256, 5.576], [8.924, 8.77, 9.855], [9.61, 0.079, 6.003], [5.833, 0.377, 8.043], [3.588, 1.178, 11.192], [0.012, 7.313, 8.695], [5.95, 8.423, 5.246], [5.747, 9.278, 8.312], [8.204, 2.318, 10.002], [2.49, 3.944, 12.829], [7.364, 8.308, 6.09], [5.958, 2.616, 12.263], [2.105, 6.207, 7.662], [0.17, 4.906, 12.216], [8.967, 1.576, 5.824], [7.834, 5.353, 15.666], [4.511, 8.769, 7.367], [5.89, 8.79, 9.824], [7.072, 8.589, 7.674], [4.584, 9.181, 5.773], [8.929, 0.908, 10.434], [2.213, 0.684, 11.895], [1.116, 0.447, 8.123], [4.389, 2.248, 12.049], [8.209, 4.13, 6.515], [3.106, 8.949, 5.095], [1.672, 9.18, 13.636], [2.5, 6.359, 12.222], [6.764, 2.418, 10.812], [4.547, 10.398, 11.168], [8.014, 2.541, 6.747], [8.266, 6.064, 8.415], [6.815, 10.434, 13.691], [0.682, 6.831, 7.29], [0.907, 7.991, 6.212], [10.44, 9.721, 11.862], [5.496, 9.133, 11.35], [1.533, 2.036, 8.108], [9.828, 10.054, 10.348], [8.243, 2.182, 8.318], [1.732, 4.891, 10.19], [2.145, 10.183, 7.13], [6.48, 2.259, 6.339], [1.611, 9.681, 12.118], [10.131, 0.107, 7.56], [10.202, 5.732, 6.634], [5.807, 3.994, 13.049], [7.892, 6.78, 5.921], [8.597, 5.654, 6.865], [3.987, 2.076, 7.148], [8.492, 9.428, 5.683], [9.023, 6.359, 10.806], [1.737, 4.939, 11.854], [3.556, 6.629, 9.781], [8.956, 3.66, 10.606], [5.31, 1.259, 6.78], [0.48, 10.253, 5.124], [3.427, 1.79, 9.712], [3.064, 2.584, 8.346], [0.782, 10.38, 9.615], [4.644, 7.865, 11.888], [2.675, 5.5, 8.981], [3.251, 7.366, 11.216], [9.185, 4.954, 11.609], [1.712, 0.292, 18.25], [5.141, 2.71, 17.993], [1.95, 9.302, 22.091], [7.028, 2.573, 16.25], [7.184, 9.181, 18.329], [3.632, 10.361, 16.575], [8.949, 9.302, 22.09], [3.756, 9.475, 18.423], [2.065, 6.863, 19.817], [3.7, 8.976, 23.904], [3.772, 7.931, 19.998], [3.748, 5.38, 20.251], [0.083, 0.139, 20.179], [1.946, 1.33, 21.89], [9.044, 6.836, 16.532], [8.617, 5.44, 18.172], [2.038, 2.932, 17.997], [5.449, 4.051, 22.09], [7.211, 2.729, 19.518], [8.95, 4.054, 22.093], [5.466, 6.686, 19.725], [7.379, 8.25, 16.532], [3.699, 1.283, 23.844], [0.198, 6.535, 23.854], [3.701, 10.415, 22.373], [2.263, 5.582, 18.199], [7.2, 6.534, 23.849], [1.95, 4.054, 22.088], [0.365, 7.975, 19.987], [7.238, 0.232, 20.214], [2.094, 8.238, 18.103], [5.512, 1.518, 19.732], [0.202, 3.724, 23.903], [7.085, 7.943, 19.874], [5.449, 7.83, 23.48], [0.198, 10.417, 22.374], [7.149, 3.868, 17.791], [7.198, 3.724, 23.905], [0.17, 2.681, 19.921], [0.198, 8.978, 23.903], [8.947, 1.33, 21.893], [3.763, 0.181, 20.081], [3.735, 4.102, 18.611], [7.183, 5.491, 20.329], [3.664, 2.703, 20.055], [8.961, 1.531, 19.687], [8.864, 6.63, 19.858], [8.949, 7.83, 23.48], [8.95, 6.582, 21.896], [3.701, 6.534, 23.852], [5.449, 2.579, 23.479], [5.447, 1.329, 21.893], [0.199, 1.284, 23.846], [1.863, 1.632, 19.779], [7.198, 8.975, 23.904], [8.889, 0.1, 18.062], [5.447, 6.577, 21.896], [9.035, 7.186, 14.428], [8.949, 2.579, 23.479], [1.948, 7.831, 23.483], [9.139, 2.813, 17.834], [0.154, 5.459, 20.142], [0.2, 5.169, 22.38], [5.45, 9.301, 22.088], [3.7, 5.168, 22.378], [7.2, 1.283, 23.85], [0.232, 9.282, 18.494], [7.2, 5.166, 22.378], [1.948, 6.582, 21.899], [1.95, 2.579, 23.476], [7.201, 10.417, 22.376], [3.699, 3.725, 23.903], [5.509, 5.228, 18.226], [2.106, 1.388, 16.262], [0.212, 4.289, 18.299], [5.25, 1.346, 16.126], [8.263, 10.443, 14.418], [5.242, 8.115, 17.949], [0.098, 8.408, 16.366], [6.409, 6.796, 14.02], [3.761, 2.671, 15.408], [5.713, 9.994, 14.807], [4.055, 4.409, 14.126], [5.713, 0.175, 18.141], [5.483, 7.852, 15.521], [8.841, 1.352, 16.179], [3.79, 6.309, 15.368], [9.049, 8.013, 18.348], [1.929, 6.875, 16.331], [0.201, 5.636, 16.527], [10.133, 9.254, 14.368], [0.24, 0.797, 15.434]]}, "structure_after_r2SCAN": {"cell_angstrom": [10.5, 10.5, 29.0], "elements": "Si O O O O Si Si O O O Si O Si O O Si Si O Si Si O O O O O O O Si O O Si O O O O O O O Si O Si Si O O Si O Si O O O O Si O O O O Si O O O Si O O Si O O Si O O Si Si Si O O O O Hf O O Hf Hf O O O O O Hf O O O O O Hf O O O Hf O O O O O O Hf O O Hf Hf Hf O O O O O Hf O O Hf Hf Hf O O Hf O O Hf O O O O Hf Hf O O Hf O Hf O Hf Hf O Hf Hf O O Tb Tm Tm O O O O O O Tm O Tm Tb O O Tb O Tb O", "tags": "11111010010010001101010101001101001111001001101010010010000111100101101111211121121112111212112221221111212212122111111222222121212211222212222211111111111111111111", "positions_angstrom": [[7.694, 5.652, 13.767], [6.8, 9.172, 12.038], [2.313, 8.698, 10.955], [6.767, 1.097, 13.112], [8.121, 4.722, 12.502], [1.683, 9.349, 5.818], [9.104, 7.11, 9.43], [3.358, 4.165, 8.414], [4.925, 0.256, 5.576], [8.922, 8.703, 9.889], [9.61, 0.079, 6.003], [5.833, 0.377, 8.043], [3.681, 1.15, 11.166], [0.012, 7.313, 8.695], [5.95, 8.423, 5.246], [5.747, 9.278, 8.312], [8.3, 2.238, 9.954], [2.658, 3.889, 12.517], [7.364, 8.308, 6.09], [6.185, 2.359, 12.277], [2.105, 6.207, 7.662], [0.191, 4.656, 12.214], [8.967, 1.576, 5.824], [7.699, 4.905, 15.222], [4.511, 8.769, 7.367], [5.721, 8.59, 9.738], [7.072, 8.589, 7.674], [4.584, 9.181, 5.773], [8.976, 0.821, 10.4], [2.274, 0.728, 11.853], [1.116, 0.447, 8.123], [4.556, 2.124, 12.095], [8.209, 4.13, 6.515], [3.106, 8.949, 5.095], [1.84, 9.202, 13.572], [2.21, 6.404, 12.153], [6.903, 2.362, 10.801], [4.604, 10.333, 11.122], [8.014, 2.541, 6.747], [8.266, 6.064, 8.415], [6.949, 10.008, 13.412], [0.682, 6.831, 7.29], [0.907, 7.991, 6.212], [10.52, 9.649, 11.826], [5.419, 8.966, 11.262], [1.533, 2.036, 8.108], [9.866, 9.974, 10.33], [8.243, 2.182, 8.318], [1.63, 4.905, 10.097], [2.145, 10.183, 7.13], [6.48, 2.259, 6.339], [1.692, 9.719, 12.066], [10.131, 0.107, 7.56], [10.202, 5.732, 6.634], [6.045, 3.625, 13.187], [7.892, 6.78, 5.921], [8.597, 5.654, 6.865], [3.987, 2.076, 7.148], [8.492, 9.428, 5.683], [9.228, 6.257, 10.774], [1.714, 4.878, 11.749], [3.538, 6.573, 9.839], [9.16, 3.549, 10.371], [5.31, 1.259, 6.78], [0.48, 10.253, 5.124], [3.502, 1.818, 9.715], [3.064, 2.584, 8.346], [0.807, 10.342, 9.595], [4.521, 7.802, 11.94], [2.675, 5.5, 8.981], [3.138, 7.342, 11.225], [9.291, 4.773, 11.435], [1.801, -0.646, 17.86], [5.13, 1.837, 17.778], [1.946, 8.368, 21.719], [6.998, 1.92, 16.066], [7.196, 8.36, 18.07], [3.756, 9.239, 16.153], [8.945, 8.368, 21.718], [3.753, 8.544, 18.104], [2.029, 5.94, 19.459], [3.697, 8.042, 23.532], [3.748, 7.018, 19.658], [3.706, 4.477, 19.891], [0.123, -0.754, 19.81], [1.942, 0.396, 21.518], [9.021, 6.112, 16.136], [8.592, 4.618, 17.766], [2.041, 1.986, 17.616], [5.446, 3.117, 21.718], [7.187, 1.797, 19.335], [8.946, 3.12, 21.721], [5.448, 5.809, 19.365], [7.377, 7.663, 16.188], [3.695, 0.349, 23.472], [0.194, 5.601, 23.482], [3.697, 9.481, 22.001], [2.225, 4.672, 17.813], [7.196, 5.6, 23.477], [1.947, 3.12, 21.716], [0.336, 7.069, 19.633], [7.234, -0.719, 19.856], [2.082, 7.322, 17.803], [5.48, 0.607, 19.428], [0.198, 2.79, 23.531], [7.11, 7.005, 19.55], [5.445, 6.896, 23.108], [0.195, 9.483, 22.002], [7.123, 3.063, 17.728], [7.194, 2.79, 23.533], [0.205, 1.79, 19.581], [0.195, 8.044, 23.531], [8.943, 0.396, 21.521], [3.764, -0.737, 19.745], [3.679, 3.186, 18.286], [7.188, 4.519, 19.909], [3.611, 1.802, 19.75], [8.982, 0.665, 19.381], [8.865, 5.752, 19.474], [8.945, 6.896, 23.108], [8.947, 5.648, 21.524], [3.697, 5.6, 23.48], [5.445, 1.645, 23.107], [5.443, 0.395, 21.521], [0.195, 0.35, 23.474], [1.862, 0.718, 19.402], [7.194, 8.041, 23.532], [8.911, -0.724, 17.759], [5.443, 5.643, 21.524], [9.036, 6.655, 14.072], [8.946, 1.645, 23.107], [1.945, 6.897, 23.112], [9.081, 1.996, 17.655], [0.158, 4.551, 19.754], [0.196, 4.235, 22.009], [5.447, 8.367, 21.716], [3.696, 4.234, 22.006], [7.196, 0.349, 23.478], [0.239, 8.406, 18.148], [7.196, 4.232, 22.006], [1.944, 5.648, 21.527], [1.946, 1.645, 23.104], [7.197, 9.483, 22.004], [3.695, 2.791, 23.532], [5.433, 4.356, 17.893], [2.184, 0.336, 15.798], [0.225, 3.414, 17.902], [5.281, 0.628, 15.925], [8.391, 9.849, 14.073], [5.296, 7.243, 17.684], [0.162, 7.67, 16.039], [6.374, 6.523, 13.613], [3.748, 1.875, 15.136], [5.844, 9.548, 14.492], [4.136, 3.751, 13.978], [5.693, -0.672, 17.81], [5.416, 7.39, 15.228], [8.789, 0.614, 15.948], [3.849, 5.637, 15.097], [9.04, 7.181, 17.999], [1.913, 6.049, 15.996], [0.137, 4.843, 16.146], [10.202, 8.642, 14.066], [0.183, 0.103, 15.241]]}, "notes_on_the_results": {"known_limit": "Where our DFT code holds a lanthanide's 4f shell in the core, it uses pslibrary's PAW files with an added f projector. That projector was set by agreement with VASP, so a repeat in VASP isn't wholly independent. "}, "run_times": ["melt and quench of 2 cells with the learned potential PET-MAD, 64 runs (164 atoms): 1,967 to 5,433 s each on 4 vCPUs (AMD EPYC, Intel Xeon).", "r²SCAN relaxation in our DFT code, 128 runs (164 atoms): 155 to 978 s each on 16 vCPUs (AMD EPYC, Intel Xeon).", "HSE06 single point in our DFT code, 4 runs (164 atoms): 608 to 1,750 s each on 16 vCPUs (AMD EPYC, Intel Xeon)."]}